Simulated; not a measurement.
{"property": "migration barrier, by several methods", "host": "SiC", "host_structure": "3C", "defect": "interstitial Au", "charge": 1, "unpaired_electrons": 0, "definition": "The highest point of the lowest path that was found on which the guest can travel without end in at least one direction, counted from the defect's lowest form (a form is a relaxed local minimum), at a fixed charge and spin. As for diffusion in equilibrium, the path needn't pass through that form, though a guest that starts there has to get out of it first. The guest may take a host atom's site while that atom stays beside it (within 3.3 Å for the lowest form, unless the path has a lower one, and about 4.7 Å on the way, or 0.3 Å more in the larger cell). It leaves out the energy to form the defect, and any trapping at others. That path is r²SCAN's, for travel in all three dimensions. A rough first look in r²SCAN tried the charges +3, +1, 0 and −1. This one was taken as the lowest of those over part of the gap. It needn't be the stable one at a given Fermi level.", "in_every_method": "The structures are r²SCAN's, in fixed supercells on the host's r²SCAN lattice, and the other methods' values are at those. A method shares the doubts of those that it builds on. There is no zero-point, thermal or spin–orbit term, and the two functionals have no added dispersion term. The values are for supercells with no spin polarisation, and a state with opposite moments on two parts of the defect can be lower. A charged cell has a uniform background, and no correction, which would nearly cancel in a barrier.", "check_against_measurements": "Only the two functionals were set against measurements of anything like this defect. The search can miss a lower form or path, which no later method would mend, and a measured barrier can include trapping or be along a harder direction.", "methods": [{"method": "r²SCAN", "program": "dft", "how": "Plane-wave PAW DFT, on the host's r²SCAN lattice, with the supercell fixed and all atoms free. Forms were relaxed from many starts and joined by climbing-image elastic bands, in r²SCAN at 420 eV, in 128 sites with one mean-value k-point. The search then went on from its low forms and hops in 250 sites with one mean-value k-point. In all it took 87 relaxations and 59 bands in r²SCAN. r²SCAN's barrier is from single points on the deciding structures, at 520 eV with 2×2×2 k-points. Those runs were made earlier, and aren't among the times below.", "known_error": "It missed 10 loosely measured barriers of interstitials, most in nitrides, by 0.43 eV on average (at worst 1.15 too low).", "barrier_eV": 1.77}, {"method": "HSE06", "program": "dft", "how": "r²SCAN's value, plus the change from r²SCAN to HSE06 in self-consistent single points, in 128 sites at 520 eV with one mean-value k-point.", "known_error": "With its own structures it did about as well as r²SCAN on those.", "barrier_eV": 1.85}, {"method": "RPA+ on r²SCAN's orbitals", "program": "dft", "how": "r²SCAN's value, plus the change from r²SCAN to exact exchange with random-phase correlation and a local short-range correction, evaluated once on r²SCAN's orbitals. That is for the whole cell of 128 sites at 500 eV, without the cores' correlation, at the one k-point (½, ½, 0).", "known_error": "It wasn't checked on this sort of defect, and was no nearer than r²SCAN to other guests' measured barriers. Another k-point moved its change by up to 0.24 eV in a test with a small gap, and by 0.03 or less in four others.", "barrier_eV": 1.69, "each_run_with_its_scf": ["23.7 minutes on 32 vCPUs, with 24 GiB", "20.8 minutes on 32 vCPUs, with 24 GiB"]}, {"method": "RPA+ on HSE06's orbitals", "program": "dft", "how": "HSE06's value, plus the change from HSE06 to exact exchange with random-phase correlation and a local short-range correction, evaluated once on HSE06's orbitals. That is for the whole cell of 128 sites at 500 eV, without the cores' correlation, at the one k-point (½, ½, 0).", "known_error": "It wasn't checked on this sort of defect, and was no nearer than r²SCAN to other guests' measured barriers. Other k-points moved its change by up to 0.05 eV in five hops in Si and Ge.", "barrier_eV": 1.69, "each_run_with_its_scf": ["26.8 minutes on 32 vCPUs, with 38 GiB", "31.2 minutes on 32 vCPUs, with 39 GiB"]}, {"method": "CCSD(T) embedded in RPA+", "program": "dft", "how": "The value in RPA+ on HSE06's orbitals, plus the change when coupled cluster with singles, doubles and perturbative triples replaces it for 66 electrons on and around 1 Au, 1 Si and 6 C, in the same cell and at the same k-point. It keeps about 8 to 11 virtual natural orbitals for each occupied one, with an MP2 correction for more. The rest of the crystal stays in RPA+.", "known_error": "It wasn't checked on this sort of defect, and was no nearer than r²SCAN to other guests' measured barriers. A larger region or more virtual orbitals moved it by up to 0.03 eV in five simple closed-shell hops.", "barrier_eV": 1.81, "each_run_with_its_scf_and_rpa": ["70.3 minutes on 60 vCPUs, with 51 GiB", "85.4 minutes on 60 vCPUs, with 57 GiB"]}], "warnings_in_those_runs": {"correlation_precision": "With these settings, the correlated method runs partly below double precision."}, "structures": {"about": "r²SCAN's places in the smaller cell, in Å, of the atoms near the change, at the minimum and then at the saddle, where like atoms are paired by nearness. The saddle needn't lie beside the minimum, so the arrows needn't show a single hop, and an atom's periodic image may be nearer to the guest than the place that is shown. A star marks CCSD(T)'s region.", "unit_cell_ang": [[4.356, 0.0, 0.0], [0.0, 4.356, 0.0], [0.0, 0.0, 4.356]], "supercell_ang": [[0.0, 8.713, 8.713], [8.713, 0.0, 8.713], [8.713, 8.713, 0.0]], "atoms": ["Au* 0.00 0.00 0.00 → -0.32 0.00 0.62", "Si* 2.24 0.01 -0.01 → 1.12 0.61 -0.81", "C* 1.65 -1.22 -1.25 → 1.57 -1.10 -1.27", "C* 1.65 1.25 1.22 → 1.56 1.23 1.06", "C* -0.95 -1.28 1.28 → -1.16 -1.51 1.46", "C* 3.51 -1.03 1.02 → 3.59 -1.07 1.07", "C* 3.51 1.05 -1.05 → 3.58 1.10 -1.13", "C* -0.94 1.29 -1.29 → -0.76 1.23 -1.26", "Si 2.52 -0.04 -2.39 → 2.67 -0.05 -2.36", "Si -1.88 -0.02 2.17 → -2.00 -0.04 2.31", "Si 2.52 -2.37 -0.07 → 2.51 -2.16 -0.02", "Si 2.52 0.06 2.37 → 2.51 0.01 2.16", "Si 2.53 2.39 0.03 → 2.60 2.31 -0.01", "Si 0.30 2.21 -2.21 → 0.31 2.31 -2.30", "C 1.40 1.10 -3.30 → 1.44 1.10 -3.28", "Si 4.78 0.01 -0.01 → 4.68 0.00 -0.01", "C 1.40 3.30 -1.10 → 1.43 3.30 -1.12", "Si -1.88 2.20 -0.04 → -1.86 2.21 -0.01", "Si 0.31 2.19 2.17 → 0.32 2.21 2.16", "Si -1.88 -2.18 0.01 → -1.94 -2.25 0.01", "Si 0.30 -2.19 2.19 → 0.28 -2.25 2.25", "Si -1.88 0.04 -2.20 → -1.86 0.01 -2.21", "C -2.95 1.10 1.08 → -2.97 1.10 1.09", "C -0.77 1.09 3.25 → -0.79 1.10 3.28", "Si 0.31 -2.18 -2.20 → 0.32 -2.16 -2.21"]}, "run_times": ["r²SCAN single point, in the DFT code, 2 runs (129 atoms): 12 to 14 s each on 16 vCPUs (AMD EPYC).", "HSE06 single point, in the DFT code, 2 runs (129 atoms): 53 to 55 s each on 16 vCPUs (AMD EPYC).", "RPA+ single point on r²SCAN's orbitals, in the DFT code, 2 runs (129 atoms): 1,247 to 1,421 s each on 32 vCPUs (AMD EPYC).", "RPA+ single point on HSE06's orbitals, in the DFT code, 2 runs (129 atoms): 1,608 to 1,874 s each on 32 vCPUs (AMD EPYC).", "CCSD(T) within RPA+ single point on HSE06's orbitals, in the DFT code, with no result, 2 runs (129 atoms): 3,051 to 3,418 s each on 32 vCPUs (AMD EPYC).", "CCSD(T) within RPA+ single point on HSE06's orbitals, in the DFT code, 2 runs (129 atoms): 4,222 to 5,127 s each on 60 vCPUs (Intel Xeon)."]}